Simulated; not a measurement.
{"formula": "C14H16O2", "space_group": "P2_1", "property": "Bader charges", "method": {"name": "r²SCAN+rVV10, with Bader's analysis of the density", "program": "our DFT code", "known_error": "In our tests on over 100 crystals, our DFT code's and VASP's mean charges of an element differed by 0.01 e in the median, and by about 0.3 e at most, in perchlorates, where our DFT code's match a calculation with all the electrons."}, "notes": ["Sites are numbered by element in the order of the structure's list, and are given only where an element's atoms differ by 0.05 e or more.", "A Bader charge is not an oxidation state: in a salt it's usually smaller, and in an alloy it also counts how the atoms share the space.", "Our own script averages the atoms' charges, and gives any maximum of the density on a bond between two like atoms of a non-metal or metalloid to those atoms.", "The remaining notes are on the crystal's structure and ground state.", "In a crystal of molecules, the gap in r²SCAN+rVV10 was typically 35 to 45% narrower than by G₀W₀ in our tests."], "structure": {"cell": {"a": 7.088, "b": 6.488, "c": 11.249, "beta": 90.73}, "sites": [["C", "2a", 0.0578, 0, 0.1824], ["C", "2a", 0.1457, 0.5166, 0.8608], ["C", "2a", 0.1533, 0.5194, 0.9962], ["C", "2a", 0.1669, 0.3133, 0.4856], ["C", "2a", 0.1953, 0.4405, 0.3879], ["C", "2a", 0.2142, 0.231, 0.7037], ["C", "2a", 0.2335, 0.3711, 0.5979], ["C", "2a", 0.2481, 0.7098, 0.8107], ["C", "2a", 0.2775, 0.3364, 0.8184], ["C", "2a", 0.2886, 0.6282, 0.4016], ["C", "2a", 0.3279, 0.5591, 0.6112], ["C", "2a", 0.344, 0.5386, 0.0564], ["C", "2a", 0.3532, 0.6877, 0.5137], ["C", "2a", 0.4022, 0.6168, 0.7329], ["H", "2a", 0.0668, 0.0118, 0.2791], ["H", "2a", 0.0706, 0.1725, 0.7109], ["H", "2a", 0.0939, 0.167, 0.4751], ["H", "2a", 0.12, 0.8541, 0.1556], ["H", "2a", 0.1415, 0.1235, 0.1437], ["H", "2a", 0.1444, 0.3938, 0.3006], ["H", "2a", 0.1496, 0.8067, 0.7611], ["H", "2a", 0.2994, 0.2215, 0.8882], ["H", "2a", 0.3051, 0.0962, 0.6908], ["H", "2a", 0.3101, 0.8042, 0.8813], ["H", "2a", 0.3135, 0.727, 0.3256], ["H", "2a", 0.3476, 0.4407, 0.1352], ["H", "2a", 0.3612, 0.6974, 0.0874], ["H", "2a", 0.4267, 0.8333, 0.525], ["H", "2a", 0.4605, 0.503, -0.0025], ["H", "2a", 0.4723, 0.2134, 0.2744], ["O", "2a", 0.0113, 0.5069, 0.0557], ["O", "2a", 0.4555, 0.434, 0.7968]], "relaxed_in": "r²SCAN+rVV10", "starting_structure": "a measured one from the Crystallography Open Database"}, "values": {"mean_charges_e": {"C": 0.12, "H": 0.04, "O": -1.15}, "charges_of_unlike_sites_e": {"C1": -0.01, "C2": 0.02, "C3": 1.02, "C4": -0.05, "C5": -0.06, "C6": 0.01, "C7": -0.03, "C8": 0.0, "C9": 0.48, "C10": -0.05, "C11": -0.05, "C12": -0.09, "C13": -0.05, "C14": 0.49, "H1": 0.01, "H2": 0.05, "H3": 0.06, "H4": 0.02, "H5": 0.02, "H6": 0.04, "H7": 0.04, "H8": 0.04, "H9": 0.02, "H10": 0.02, "H11": 0.07, "H12": 0.04, "H13": 0.08, "H14": 0.06, "H15": 0.05, "H16": 0.04, "O1": -1.21, "O2": -1.09}, "mean_basin_volumes_Å3": {"C": 9.0, "H": 6.3, "O": 15.4}}, "ground_state": {"method": "r²SCAN+rVV10", "program": "our DFT code", "energy_above_hull_meV_per_atom": 150, "magnetic_order": "none"}, "notes_on_the_results": {"notes": ["The remaining notes are on the crystal's structure and ground state.", "Its volume ends 8% smaller than in the measured structure from which it began. The calculation leaves out thermal and zero-point expansion."]}, "run_times": {"this_property": ["Our DFT code, r²SCAN+rVV10 single point with Bader charges (64 atoms, 72 k-points): 21 s on 16 vCPUs (AMD EPYC)."]}}